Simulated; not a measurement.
{"formula": "Li2RhF6", "space_group": "P4_2/mnm", "property": "lattice thermal conductivity", "of": {"temperature_K": 300}, "method": {"name": "harmonic phonons by finite displacements in r²SCAN", "program": "Our DFT code for the forces and phonopy 4.13 for the interpolation, with our own scripts for the force constants and sums", "known_error": "In our tests of r²SCAN, 11 of 136 crystals with a measured structure had an imaginary mode, and in 7 crystals whose lowest mode was at 20i to 73i cm⁻¹, VASP's lay within 9 cm⁻¹ of it."}, "notes": ["The remaining notes are on the crystal's structure and ground state.", "r²SCAN can choose the wrong magnetic order, or give one to a crystal that really has none."], "caution": "Some of these results are doubtful; see the notes after them.", "values": {"conductivity_W_per_m_K": null}, "structure": {"cell": {"a": 4.609, "c": 9.041}, "sites": [["Li", "4e", 0, 0, 0.3335], ["Rh", "2a", 0, 0, 0], ["F", "4f", 0.2917, 0.2917, 0], ["F", "8j", 0.3042, 0.3042, 0.3401]], "relaxed_in": "r²SCAN", "starting_structure": "a measured one from the Crystallography Open Database"}, "ground_state": {"method": "r²SCAN", "program": "our DFT code", "energy_above_hull_meV_per_atom": 0, "magnetic_order": "ferromagnetic", "kind_of_order_is_decided_in_this_method": false}, "notes_on_the_results": {"notes": ["No conductivity was calculated, since the Boltzmann equation needs every phonon to be real.", "With so small a gap the electrons are smeared by 0.15 eV, as a metal's are, which can put some of them across it.", "There are imaginary modes at 6 of the 6 wavevectors that were calculated. The lowest calculated mode is 483i cm⁻¹ at Γ. It has 83% of its kinetic energy on F and 17% on Li. So the crystal, as calculated, would distort at 0 K.", "In a magnet with a gap, an imaginary mode of over half the spectrum's highest frequency may mean that the electrons' calculated state is itself unstable, or nearly so, to another order of charges or orbitals. Its size may then be far off, and it needn't show that the real crystal distorts.", "The remaining notes are on the crystal's structure and ground state.", "The magnetic order is undecided, since the lowest states are too close to rank with confidence.", "The gap depends on the order: in r²SCAN and on the same k-points, another state, with opposed spins and no net moment, has a gap that is 0.16 eV wider.", "Without a U, the gap in r²SCAN of a compound with moments on an open d shell can be several times too narrow.", "The ground state leaves out spin–orbit coupling, which is strong on Rh, and can change or remove the moments, and with them the order and any gap."]}, "run_times": {"this_property": ["Our DFT code, r²SCAN single point, 42 runs (spin-polarised): from 14 s (18 atoms, 256 k-points) to 2.4 min (36 atoms, 128 k-points) on 16 vCPUs (AMD EPYC), summing to 66 min.", "phonopy, phonon spectrum and thermal properties from given force constants (18 atoms): 2 s on 4 vCPUs (AMD EPYC).", "phonopy, phonon density of states from given force constants (18 atoms): 2 s on 4 vCPUs (AMD EPYC).", "Together these used 18 vCPU-hours."]}}